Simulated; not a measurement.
{"film": "densified amorphous SiO₂", "guest": "Mn", "charge": "+2", "method": "Plane-wave PAW DFT in our DFT code, at Γ, in fixed periodic cells with one added atom of the guest. Many starts were proposed by a learned potential, and r²SCAN found every structure here, with a cutoff of 330 eV, coarse grids and a held total spin. Energies are single points at those structures, with a free spin and the program's search for lower electronic states, in r²SCAN, r²SCAN+rVV10 and PBEsol at 570 eV, and in HSE06 and DD-PBE0 at 510 eV. (The cutoffs are smooth, and the program's warnings quote their upper ends, 10% higher.) Another method may prefer another site, spin or path than r²SCAN's. DD-PBE0 is PBE0 with 1/ε∞ of exact exchange, here 0.43. A full shell with a wide gap was tested for a magnetic state only in r²SCAN. There is no spin–orbit coupling, and no thermal or zero-point term. A cell's highest filled and lowest empty Kohn–Sham levels are given where they lie at the guest, shifted for its images, which can put them outside the gap.", "cells": "The film is modelled by 5 periodic cells, with no surface, which were chosen from 12 for a low energy and a wide gap. Each was built from chosen groups, with no dangling bond, by Wooten, Winer and Weaire's bond switching on our own rough springs, at a chosen 2.7 g/cm³, so its chemistry is assumed, and a deposited film has more defects. The learned potential PET-MAD-S 1.6 then relaxed each, with or without a brief anneal, and kept whichever of 40 or more local disturbances lowered it, and r²SCAN+rVV10 relaxed it to zero stress. This record uses 2 of them.", "check_against_measurements": "This film and charge haven't been checked. In the method's main check, which it missed, singly charged ions' barriers in SiO₂ and As₂Se₃ were about a quarter too low. Six looser comparisons were from 56% too low to 31% too high, and four disputed or doubtful measurements were missed by factors of 2 to 9.", "known_errors": "Cells' barriers scatter by a median 21% of their mean. A missed chain leaves a barrier too high, and a missed site too low. Searched twice as hard from another seed, 11 barriers under 2.8 eV moved by a mean of 7% (37% at worst). Higher ones are usually too high: 11 moved by a mean of 12% (39% at worst), mostly downwards. The RPA, at r²SCAN's structures, differed from 113 full shells' barriers by a mean of 4%, and VASP's r²SCAN from 14 barriers by 1%. In cells four times as large, 9 barriers at charge +1 moved by a mean of 1.4%, and 3 other saddles weren't found again. Real films have rarer and deeper traps, and other defects, than a few small cells do.", "film_alone": {"atoms_in_a_cell": {"Si": 40, "O": 80}, "density_g_per_cm3": 2.57, "r²SCAN_permittivity_at_Γ_as_a_median_of_three_cells": {"static": 4.32, "optical": 2.33}, "gap_at_Γ_eV": {"r²SCAN": 6.37, "r²SCAN+rVV10": 6.26, "PBEsol": 5.62, "HSE06": 7.54, "DD-PBE0": 10.23}}, "definitions": "A cell's barrier is the highest top on the lowest chain of hops found that takes the guest from its lowest site to a site at least 10 Å away, and counts from the lowest site. The search, in r²SCAN, pulled the guest from the low sites in many directions, ran elastic bands between some of them, converged the saddles that mattered, and relaxed to both sides of each. The other methods were run only at the first site and r²SCAN's one or two highest tops, so they can miss their own highest. It's that atom's own barrier, with no field and no other defect. The charge is the whole cell's, and the barrier has no correction for its images. The film's strain energy is that of its atoms as they stand, with the guest taken away, over the untouched film. Its lasting change compares the last site with the first, each emptied and relaxed. Two of the film's atoms count as bonded up to 0.33 Å over their covalent radii's sum, unless both are Si, Ge, B or P and they share two or more N, O or C neighbours. A bond is listed as broken or made only if their distance also changes by over 0.5 Å, and a metal's contacts with metals, Si or Ge aren't listed.", "this_charge's_mean_energy_over_the_stablest_at_mid-gap_eV": {"r²SCAN": 0.0, "HSE06": 0.0}, "mean_barrier_eV": {"r²SCAN": 1.2, "r²SCAN+rVV10": 1.22, "PBEsol": 1.12, "HSE06": 1.19, "DD-PBE0": 1.21}, "methods_spread_percent_of_r²SCAN's": 8, "methods_agree_on_the_cells'_order": false, "rates": {"about": "log₁₀ of the rate a second of such a move, from each method's mean barrier, with an assumed prefactor of 10¹³ a second, no field, and the film and the charge unchanged. An error of 0.2 eV is 1.5 powers of ten at 400 °C.", "100 °C": {"r²SCAN": -3.2, "r²SCAN+rVV10": -3.5, "PBEsol": -2.1, "HSE06": -3.1, "DD-PBE0": -3.3, "r²SCAN's_slowest_and_fastest_cells": [-3.4, -3.1]}, "400 °C": {"r²SCAN": 4.0, "r²SCAN+rVV10": 3.9, "PBEsol": 4.6, "HSE06": 4.1, "DD-PBE0": 3.9, "r²SCAN's_slowest_and_fastest_cells": [3.9, 4.1]}}, "by_cell": {"cell 1": {"search": "208 pulls and 17 bands met 37 sites and 11 converged saddles, in 4,747 force calls, of which the last 3,714 gained little or nothing.", "barrier_eV": {"r²SCAN": 1.19, "r²SCAN+rVV10": 1.21, "PBEsol": 1.16, "HSE06": 1.16, "DD-PBE0": 1.19}, "r²SCAN": {"lowest_site": {"film's_bonds_changed": "none", "neighbours_Å": "O 2.08, O 2.20, O 2.35, O 2.38, O 2.46, O 2.49, O 2.55", "guest's_Bader_charge_e": 1.59, "cell's_moment_μB": 5.0, "guest's_Hirshfeld_moment_μB": 4.64, "highest_filled_level": {"over_the_film's_valence_edge_eV": -1.16, "share_on_the_guest": 0.59}, "lowest_empty_level": {"over_the_film's_valence_edge_eV": 3.07, "share_on_the_guest": 0.88}, "film's_strain_energy_eV": 1.72, "atoms_within_3.6_Å_of_the_guest_xyz": "O -1.05 -0.35 -1.77; O 1.49 0.93 1.33; O -0.45 -2.31 0.15; O -2.03 0.37 1.19; O 2.34 -0.65 -0.37; O -0.94 2.30 0.09; O 0.91 1.23 -2.04; Si 2.70 -0.22 1.18; Si -0.15 0.42 -2.97; Si -1.73 1.97 1.49; O -0.58 1.92 2.64; O 1.28 -2.51 -1.81; Si -2.70 -0.77 -1.90; Si 1.04 2.03 2.56; Si -0.04 -3.22 -1.23; Si -1.17 -2.91 1.55; O 2.41 -1.47 2.14"}, "highest_top": {"distance_from_the_lowest_site_Å": 4.3, "film's_bonds_changed_since_then": "none", "neighbours_Å": "O 1.98, O 2.04, O 2.05, O 2.40, O 2.63", "guest's_Bader_charge_e": 1.54, "cell's_moment_μB": 5.0, "guest's_Hirshfeld_moment_μB": 4.58, "highest_filled_level": {"over_the_film's_valence_edge_eV": -1.14, "share_on_the_guest": 0.6}, "lowest_empty_level": {"over_the_film's_valence_edge_eV": 2.55, "share_on_the_guest": 0.87}, "film's_strain_energy_eV": 1.94, "atoms_within_3.6_Å_of_the_guest_xyz": "O -1.67 0.94 -0.48; O 1.21 -1.32 -0.97; O 0.54 1.28 1.51; O -1.01 -0.82 -2.02; O 2.23 -0.58 1.27; Si 1.28 0.06 2.40; O 0.10 -1.03 2.59; Si -1.76 0.65 -2.15; Si 0.35 -1.65 -2.39; Si 2.25 -1.86 0.24; Si -2.72 1.74 0.53; O -0.75 1.72 -2.77; Si -0.23 2.64 2.11; O -1.73 2.61 1.48; O 0.91 3.09 -1.32"}, "hops": [{"top_eV": 1.09, "neighbours_at_the_top_Å": "O 2.13, O 2.31, O 2.31, O 2.32, O 2.37", "next_site_eV": 0.4, "neighbours_there_Å": "O 2.06, O 2.15, O 2.17, O 2.23", "guest_moves_Å": 3.5, "film's_largest_move_Å": 0.4}, {"top_eV": 1.19, "neighbours_at_the_top_Å": "O 1.98, O 2.04, O 2.05, O 2.40, O 2.63", "next_site_eV": 0.48, "neighbours_there_Å": "O 2.15, O 2.20, O 2.25, O 2.35, O 2.40", "guest_moves_Å": 3.1, "film's_largest_move_Å": 0.5}, {"top_eV": 1.19, "neighbours_at_the_top_Å": "O 2.11, O 2.13, O 2.20", "next_site_eV": 0.41, "neighbours_there_Å": "O 2.07, O 2.18, O 2.24, O 2.26, O 2.35", "guest_moves_Å": 5.5, "film's_largest_move_Å": 0.5, "lesser_sites_passed": 2}, {"top_eV": 1.16, "neighbours_at_the_top_Å": "O 2.08, O 2.10, O 2.18, O 2.26, O 2.63", "next_site_eV": 0.71, "neighbours_there_Å": "O 2.15, O 2.20, O 2.25, O 2.27, O 2.29, O 2.42", "guest_moves_Å": 3.2, "film's_largest_move_Å": 0.4}], "film's_bonds_changed_at_the_end": "none", "lasting_change_in_the_film_eV": 0.0}}, "cell 2": {"search": "224 pulls and 22 bands met 35 sites and 12 converged saddles, in 4,937 force calls, of which the last 3,712 gained little or nothing.", "barrier_eV": {"r²SCAN": 1.22, "r²SCAN+rVV10": 1.22, "PBEsol": 1.08, "HSE06": 1.23, "DD-PBE0": 1.22}, "r²SCAN": {"lowest_site": {"film's_bonds_changed": "none", "neighbours_Å": "O 2.19, O 2.24, O 2.24, O 2.33, O 2.40, O 2.45", "guest's_Bader_charge_e": 1.6, "cell's_moment_μB": 5.0, "guest's_Hirshfeld_moment_μB": 4.68, "lowest_empty_level": {"over_the_film's_valence_edge_eV": 2.82, "share_on_the_guest": 0.9}, "film's_strain_energy_eV": 1.73, "atoms_within_3.6_Å_of_the_guest_xyz": "O -2.03 0.22 -0.79; O -0.15 0.28 2.21; O -1.40 -1.64 0.62; O 0.65 0.19 -2.23; O 2.07 -0.27 1.19; O 0.52 2.26 -0.78; Si 1.45 0.40 2.56; Si -2.77 -1.16 -0.19; Si 1.19 1.78 -2.23; Si 0.29 -1.16 -3.19; O 3.26 -0.55 -1.03; O -2.41 1.49 2.05; O 0.71 -2.48 -2.35; Si -2.79 1.50 -1.54; Si -1.40 0.86 3.16"}, "highest_top": {"distance_from_the_lowest_site_Å": 10.2, "film's_bonds_changed_since_then": "none", "neighbours_Å": "O 2.02, O 2.13, O 2.15, O 2.35, O 2.64", "guest's_Bader_charge_e": 1.55, "cell's_moment_μB": 5.0, "guest's_Hirshfeld_moment_μB": 4.58, "highest_filled_level": {"over_the_film's_valence_edge_eV": -1.21, "share_on_the_guest": 0.56}, "lowest_empty_level": {"over_the_film's_valence_edge_eV": 2.72, "share_on_the_guest": 0.88}, "film's_strain_energy_eV": 2.11, "atoms_within_3.6_Å_of_the_guest_xyz": "O 0.26 1.65 -1.13; O 0.94 -0.56 1.83; O -0.53 -2.05 0.41; O -1.91 0.65 -1.20; Si -0.24 -1.74 1.96; O 2.51 0.64 -0.54; O 0.16 1.80 1.98; O 1.91 -1.84 -0.59; Si -0.82 1.21 -2.31; Si 1.87 2.06 -1.01; O -0.31 -0.16 -2.96; O -1.63 -1.03 2.31; Si 1.38 0.89 2.58; Si 3.22 -0.84 -0.38; Si -1.46 -2.98 -0.61; O -2.54 -1.94 -1.18; Si -3.14 -0.45 -1.45"}, "hops": [{"top_eV": 0.79, "neighbours_at_the_top_Å": "O 2.16, O 2.20, O 2.31, O 2.51, O 2.65", "next_site_eV": 0.63, "neighbours_there_Å": "O 2.04, O 2.13, O 2.14, O 2.18", "guest_moves_Å": 2.1, "film's_largest_move_Å": 0.4}, {"top_eV": 0.91, "neighbours_at_the_top_Å": "O 2.00, O 2.10, O 2.13, O 2.14", "next_site_eV": 0.28, "neighbours_there_Å": "O 2.13, O 2.19, O 2.25, O 2.34, O 2.38, O 2.42", "guest_moves_Å": 3.8, "film's_largest_move_Å": 0.5, "lesser_sites_passed": 1}, {"top_eV": 1.19, "neighbours_at_the_top_Å": "O 1.96, O 2.00, O 2.14, O 2.27", "next_site_eV": 0.63, "neighbours_there_Å": "O 2.15, O 2.22, O 2.33, O 2.33, O 2.45", "guest_moves_Å": 3.3, "film's_largest_move_Å": 0.3}, {"top_eV": 1.19, "neighbours_at_the_top_Å": "O 1.99, O 2.00, O 2.34, O 2.36", "next_site_eV": 0.55, "neighbours_there_Å": "O 2.06, O 2.07, O 2.16, O 2.18, O 2.26", "guest_moves_Å": 2.6, "film's_largest_move_Å": 0.4}, {"top_eV": 1.21, "neighbours_at_the_top_Å": "O 1.98, O 2.24, O 2.26, O 2.27, O 2.29, O 2.54", "next_site_eV": 0.42, "neighbours_there_Å": "O 2.10, O 2.13, O 2.18, O 2.22", "guest_moves_Å": 2.9, "film's_largest_move_Å": 0.6}, {"top_eV": 1.22, "neighbours_at_the_top_Å": "O 2.02, O 2.13, O 2.15, O 2.35, O 2.64", "next_site_eV": 0.94, "neighbours_there_Å": "O 2.09, O 2.10, O 2.14, O 2.21, O 2.29, O 2.40", "guest_moves_Å": 2.4, "film's_largest_move_Å": 0.3}], "film's_bonds_changed_at_the_end": "none", "lasting_change_in_the_film_eV": 0.0}}}, "run_times": ["further relaxations at one charge, in r²SCAN at the searches' cutoff, in our DFT code, 2 runs (121 atoms): 84 to 95 s each on one H100.", "a stretch of the search for hops, in r²SCAN at the searches' cutoff, in our DFT code, 2 runs (121 atoms): 895 to 952 s each on one H100.", "bands that could complete a lower chain, in r²SCAN at the searches' cutoff, in our DFT code, 2 runs (121 atoms): 24 to 43 s each on one H100.", "single points in r²SCAN, with the search for lower states, in our DFT code, 6 runs (120 to 121 atoms): 124 to 810 s each on 8 vCPUs (AMD EPYC 9755).", "single points in r²SCAN, then r²SCAN+rVV10, then PBEsol, with the search for lower states, in our DFT code, 6 runs (121 atoms): 191 to 367 s each on 8 vCPUs (AMD EPYC 9755).", "single points in HSE06, then DD-PBE0, with the search for lower states, in our DFT code, 6 runs (121 atoms): 26 to 43 s each on one H100.", "relaxations of the film with the guest taken out, in r²SCAN at the searches' cutoff, in our DFT code, 2 runs (120 atoms): 122 to 157 s each on 4 vCPUs (AMD EPYC 9755)."]}